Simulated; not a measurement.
{"reaction": "SiH3(OH) → SiH2(OH) + H", "what": "Loss of H from hydroxysilane as a radical, in the gas", "ligands": {"OH": "hydroxo"}, "about": "Each species is calculated as one uncharged molecule in vacuum, in its lowest form found, whatever its form in a real solid, liquid or vapour. Molecules are chosen to fill series, and some have never been made.", "series": ["Loss of H from MH3(OH) as a radical, in the gas", "Loss of X from Si(OH)X3 as a radical, in the gas", "Loss of H from SiH3Z as a radical, in the gas"], "method": {"program": "The DFT code, in Gaussian basis sets, with all electrons and scalar relativity (X2C).", "structures": "Shapes, conformers and spins were searched with the learned potential OrbMol-v2. The lowest few of each spin were then relaxed in PBE0-D3(BJ), which also gave the harmonic vibrations. That used x2c-TZVPPall on C and H, and the energies' basis on other atoms.", "energies": "Single points on those structures, each with a search for lower electronic states, in x2c-TZVPPall (quadruple zeta from K on) with added diffuse functions, and with no counterpoise correction. Open shells are unrestricted, and so is a singlet where that lowers it. Each species has the spin that is lowest in ωB97M-V, which is the main method. ωB97M(2) is a double hybrid.", "CCSD(T)": "On restricted Hartree–Fock orbitals, in x2c-TZVPPall, plus MP2's change on going to x2c-QZVPPall with added diffuse functions. Hf to Hg instead have cc-pwCVTZ-PP and cc-pwCVQZ-PP, with core potentials. The valence is correlated, with any shells just under it, and the rest is frozen. It isn't extrapolated to a complete basis.", "thermal_terms": "An ideal gas at 1 bar, of rigid rotors with PBE0-D3(BJ)'s unscaled harmonic vibrations. The entropy of modes under about 100 cm⁻¹ is damped by Grimme's formula. Only one conformer counts, so entropies and free energies of floppy molecules are rough. All the methods share these terms, and the spin–orbit shift.", "charges_and_bond_orders": "Intrinsic charges and spin populations come from the DFT code's own form of intrinsic atomic orbitals, and bond orders are Wiberg–Mayer indices in similar orbitals.", "spin_orbit_coupling": "Only degenerate radicals' first-order lowering is counted, from their PBE0 orbitals, or for a free atom from the DFT code's built-in PBE atom."}, "check_against_measurements": "On 36 measured main-group bond enthalpies (nearly all to H, halogens or alkyls, and none of them to Ga or In), ωB97M-V is off by a mean of 10 kJ/mol (3.1%), and passes the marks that were set beforehand. Its changes between like molecules are 18% off, and 40 of the 40 clear ones have the right sign. The other methods' mean errors are PBE0-D3(BJ) 4.7% on 39, r²SCAN-D4 5.4% on 39, ωB97M(2) 3.3%, CCSD(T) 3.3% on 38. Cases that the two ωB97M functionals were probably fitted to don't count for those.", "check_of_the_search": "Of 139 random reactions that were searched again, with 2.5 times the effort and other random starts, 0 of 263 species and 2 of 32 saddles came out over 4 kJ/mol lower. The largest fall in a barrier was 41 kJ/mol (13%). The reaction enthalpies moved by a mean of 0.1 kJ/mol (0.04%). That leaves out 1 whose repeat hadn't ended.", "products_less_reactants": {"enthalpy_at_298_K_kJ_per_mol": {"ωB97M-V": 389.4, "PBE0-D3(BJ)": 366.7, "r²SCAN-D4": 367.7, "ωB97M(2)": 389.2, "CCSD(T)": 388.6}, "agreement": "The 5 values agree on its sign. They span 23 kJ/mol, or 6% of ωB97M-V's.", "its_parts_kJ_per_mol": {"ωB97M-V electronic energy": 408.8, "spin–orbit shift": 0.0, "PBE0-D3(BJ) zero-point energy": -25.1, "heating to 298 K": 5.7}, "PBE0-D3(BJ)_entropy_at_298_K_J_per_mol_K": 121, "ωB97M-V_Gibbs_energy_at_1_bar_kJ_per_mol": {"298 K": 353, "500 K": 328, "700 K": 302}, "D3(BJ)_dispersion's_part_of_PBE0's_value_kJ_per_mol": 0.9}, "the_broken_bond_in_PBE0-D3(BJ)": {"ligand": "H", "distances_Å": {"Si–H": 1.488}, "bond_order": 0.91, "relaxed_force_constant_N_per_m": 278, "ligand's_intrinsic_charge_e": -0.16, "ligand's_Bader_charge_e": -0.69, "electronic_energy_to_part_the_unrelaxed_fragments_kJ_per_mol": 385, "their_relaxation_afterwards_kJ_per_mol": {"the rest": 0, "the ligand": 0}}, "ceilings_on_the_rate": {"method": "A rough ceiling, as no path was searched: the equilibrium constant, times the rate at which the two products would rejoin if every collision of hard spheres 5 Å across did so, and at most kT/h. A barrier to rejoining, a change of spin or the need to line up makes the real rate lower, perhaps by powers of ten. It's the forward rate alone, in the high-pressure limit, so a small molecule at a reactor's pressure can be far slower, and a surface far faster. The rates aren't checked against measurements, and an error of 10 kJ/mol changes one 8-fold at 300 °C. The methods share their entropies, whose error can be tenfold too, and isn't in the spread.", "200 °C": {"log10_of_the_rate_per_s": {"ωB97M-V": -26.0, "PBE0-D3(BJ)": -23.5, "r²SCAN-D4": -23.6, "ωB97M(2)": -26.0, "CCSD(T)": -25.9}, "spread_across_methods_in_powers_of_ten": 2.5, "in_ωB97M-V": {"set_by": "the products' parting", "ΔH_kJ_per_mol": 392, "log10_of_the_prefactor_of_exp(−ΔH/RT)_per_s": 17.2}}, "300 °C": {"log10_of_the_rate_per_s": {"ωB97M-V": -18.5, "PBE0-D3(BJ)": -16.4, "r²SCAN-D4": -16.5, "ωB97M(2)": -18.5, "CCSD(T)": -18.4}, "spread_across_methods_in_powers_of_ten": 2.1, "in_ωB97M-V": {"set_by": "the products' parting", "ΔH_kJ_per_mol": 393, "log10_of_the_prefactor_of_exp(−ΔH/RT)_per_s": 17.3}}, "400 °C": {"log10_of_the_rate_per_s": {"ωB97M-V": -13.2, "PBE0-D3(BJ)": -11.5, "r²SCAN-D4": -11.5, "ωB97M(2)": -13.2, "CCSD(T)": -13.2}, "spread_across_methods_in_powers_of_ten": 1.8, "in_ωB97M-V": {"set_by": "the products' parting", "ΔH_kJ_per_mol": 394, "log10_of_the_prefactor_of_exp(−ΔH/RT)_per_s": 17.3}}}, "species": [{"species": "SiH3(OH)", "name": "hydroxysilane", "formula": "H4OSi", "spin": "singlet", "starts_relaxed": {"by the learned potential": 24, "by DFT, until clearly higher": 3}, "in_PBE0-D3(BJ)": {"bonds_to_the_centre": [{"ligand": "H", "count": 3, "distances_Å": {"Si–H": 1.479}, "bond_order": 0.94, "relaxed_force_constant_N_per_m": 291, "ligand's_intrinsic_charge_e": -0.13}, {"ligand": "OH", "count": 1, "distances_Å": {"Si–O": 1.649}, "bond_order": 0.8, "relaxed_force_constant_N_per_m": 463, "ligand's_intrinsic_charge_e": -0.46}], "angles_degrees": {"H–Si–H": [108, 110], "H–Si–O": [106, 112]}, "centre's_charge_e": {"intrinsic": 0.92, "Bader": 2.87}, "dipole_moment_D": 1.28, "highest_filled_level_eV": -8.76, "orbital_gap_eV": 8.26, "zero_point_energy_kJ_per_mol": 100.8, "entropy_at_298_K_J_per_mol_K": 258, "strongest_harmonic_infrared_bands_[cm⁻¹,km/mol]": [[196, 96], [846, 185], [986, 173], [2205, 253], [2254, 96]], "atoms_Å": "Si 0.000 0.000 0.000; H -0.034 -1.278 -0.745; H -1.348 0.300 0.552; H 0.952 -0.102 1.139; O 0.478 1.142 -1.089; H 0.560 2.045 -0.787"}}, {"species": "SiH2(OH)", "name": "dihydrido(hydroxo)silicon", "formula": "H3OSi", "spin": "doublet", "⟨S²⟩_in_ωB97M-V": 0.751, "starts_relaxed": {"by the learned potential": 24, "by DFT, until clearly higher": 3}, "in_PBE0-D3(BJ)": {"bonds_to_the_centre": [{"ligand": "H", "count": 2, "distances_Å": {"Si–H": 1.487}, "bond_order": 0.95, "relaxed_force_constant_N_per_m": 277, "ligand's_intrinsic_charge_e": -0.12}, {"ligand": "OH", "count": 1, "distances_Å": {"Si–O": 1.653}, "bond_order": 0.89, "relaxed_force_constant_N_per_m": 453, "ligand's_intrinsic_charge_e": -0.44}], "angles_degrees": {"H–Si–H": [111], "H–Si–O": [106, 111]}, "centre's_charge_e": {"intrinsic": 0.7, "Bader": 2.14}, "centre's_intrinsic_spin_population": 0.86, "dipole_moment_D": 1.28, "highest_filled_level_eV": -5.93, "orbital_gap_eV": 3.8, "zero_point_energy_kJ_per_mol": 75.7, "entropy_at_298_K_J_per_mol_K": 264, "strongest_harmonic_infrared_bands_[cm⁻¹,km/mol]": [[264, 87], [843, 228], [2140, 100], [2208, 127], [3935, 113]], "atoms_Å": "Si 0.000 0.000 0.000; H 0.778 0.469 1.177; H -0.887 1.091 -0.513; O 1.125 -0.435 -1.129; H 0.811 -0.653 -2.007"}}, {"species": "H", "name": "hydrogen atom", "formula": "H", "smiles": "[H]", "spin": "doublet", "⟨S²⟩_in_ωB97M-V": 0.75}], "run_times": ["search over shapes, conformers and spins, with the learned potential OrbMol-v2, 2 runs (5 to 6 atoms): 11 to 15 s each on 4 vCPUs (AMD EPYC).", "PBE0-D3(BJ) relaxations and vibrations, in the DFT code, 3 runs (1 to 6 atoms): 4 to 35 s each on 4 vCPUs (AMD EPYC, Intel Xeon).", "single points in four functionals, with PBE0's charges and bond orders, in the DFT code, 3 runs (1 to 6 atoms): 7 to 31 s each on 4 vCPUs (AMD EPYC, Intel Xeon).", "CCSD(T) in a triple-zeta basis, and MP2 in a quadruple-zeta one, in the DFT code, 3 runs (1 to 6 atoms): 2 to 11 s each on 4 vCPUs (AMD EPYC).", "PBE0-D3(BJ) single points of the two unrelaxed fragments, in the DFT code (5 atoms): 6 s on 4 vCPUs (AMD EPYC)."]}